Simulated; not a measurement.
{"material": "amorphous SiZnO₃ on GaN", "family": "amorphous insulators on GaN and silicon carbide", "design": {"channel": "GaN", "host": "Zn", "guest": "Si", "share": 0.5, "nitrogen": 0}, "what": "one periodic stack of amorphous SiZnO₃ and GaN(0001), with two interfaces", "formula": "Ga120Zn26H18N120O87Si26", "method": "Quenched from the melt with the learned potential PET-MAD, and partly relaxed in r²SCAN with the channel's inner planes held. The barriers use this stack's line-up, HSE06 edges for the channel, and dielectric-dependent PBE0 edges for the vibrating glass. The channel is two mirrored halves, whose backs are capped with hydrogen and face each other across a gap.", "check_against_measurements": {"summary": "Barriers for holes were compared with 18 photoemission values from three groups, mostly of simple oxides on GaN. A change of insulator within one group's values was 0.63 eV off, against 1.03 eV for predicting no change, but among the metal oxides alone it was hardly better than predicting no change. Barriers for electrons failed the same check (1.6 eV off, no better than no change), and oxynitrides, the interface's own dipole and the other properties are unchecked.", "properties": {"barrier for holes": {"bar": "missed, with an error in a change of 0.63 eV, where 0.5 was allowed and predicting no change gives 1.03", "least_change_taken_as_resolved": "0.65 eV"}}, "failed": {"barrier for electrons": "an error in a change of 1.63 eV, against a bar of 0.50 and 1.60 for predicting no change"}}, "known_limit": "Against 12 measured cases on GaN and SiC, ten of this method's conduction edges were within about 0.8 eV, as often high as low. MgO's was about 3 eV too low, and that of an oxide of Al and Ti 1.5 eV too high. So a change in the barrier for electrons between insulators was no better than predicting none.", "caveats": ["By our own rule, a cell is partly crystallised if its cations' strongest Bragg peak is over half a perfect crystal's. Glassy ones have 0.15 to 0.4 of it, and some lie between.", "The hybrid's gaps of these glasses can miss those of real films by about 2 eV either way. Silica's is 9.9 eV against a measured 8.9 (Afanas'ev and Stesmans, 2000), and MgO's barriers on GaN are 2.3 eV for holes and 0.1 for electrons, against a measured 1.2 and 2.8 (Supardan and colleagues, 2019)."], "against_photoemission": "This very pair wasn't compared. In the check's SiO₂ on GaN, the barrier for holes is within 0.1 eV of the median of 2 series of measurements (whose values span 1.2 eV). In the check's ZnO on GaN, the barrier for holes is 0.71 eV below one group's measured value. This design may miss by another amount.", "quench_ps": 14.1, "partly_crystallised": false, "strongest_bragg_peak_of_the_cations": 0.163, "barriers_ev": {"electrons": 1.945, "holes": 1.306}, "r2scan_gap_at_one_k_point_ev": 1.806, "largest_force_left_ev_angstrom": 0.119, "structure_from_learned_potential": {"lattice_angstrom": [[9.567, 5.524, 0.0], [-9.567, 5.524, 0.0], [0.0, 0.0, 48.177]], "sites_fractional": [["Ga", 0.9898, 0.4901, 0.5827], ["Ga", 0.1612, 0.8282, 0.5811], ["Ga", 0.9998, 0.0021, 0.5824], ["Ga", 0.1696, 0.3386, 0.5824], ["Ga", 0.334, 0.6638, 0.5822], ["Ga", 0.3319, 0.1618, 0.5808], ["Ga", 0.5005, 0.4953, 0.5832], ["Ga", 0.6676, 0.8352, 0.5829], ["Ga", 0.4948, 0.9974, 0.5816], ["Ga", 0.6627, 0.3303, 0.583], ["Ga", 0.8345, 0.6662, 0.5816], ["Ga", 0.8302, 0.165, 0.5806], ["N", 0.1616, 0.6586, 0.5705], ["N", 0.3286, 0.994, 0.5677], ["N", 0.1675, 0.1701, 0.5696], ["N", 0.3366, 0.5001, 0.5687], ["N", 0.4992, 0.8318, 0.5696], ["N", 0.498, 0.3281, 0.5687], ["N", 0.6654, 0.6665, 0.57], ["N", 0.8323, 0.9996, 0.5687], ["N", 0.6619, 0.1624, 0.5686], ["N", 0.8291, 0.4968, 0.5685], ["N", 0.0004, 0.8366, 0.5683], ["N", 0.9999, 0.3312, 0.5689], ["Ga", 0.1659, 0.6652, 0.5289], ["Ga", 0.3329, 0.9993, 0.5278], ["Ga", 0.1667, 0.1672, 0.5287], ["Ga", 0.3342, 0.4998, 0.5285], ["Ga", 0.5003, 0.8333, 0.5287], ["Ga", 0.5002, 0.3328, 0.5285], ["Ga", 0.6663, 0.6666, 0.529], ["Ga", 0.8332, 0.9997, 0.5283], ["Ga", 0.6657, 0.1663, 0.5284], ["Ga", 0.8326, 0.4994, 0.5284], ["Ga", 0.0002, 0.8342, 0.5282], ["Ga", 0.0005, 0.3334, 0.5283], ["N", 0.0, 0.5, 0.5152], ["N", 0.1667, 0.8333, 0.5152], ["N", 0.0, 0.0, 0.5152], ["N", 0.1667, 0.3333, 0.5152], ["N", 0.3333, 0.6667, 0.5152], ["N", 0.3333, 0.1667, 0.5152], ["N", 0.5, 0.5, 0.5152], ["N", 0.6667, 0.8333, 0.5152], ["N", 0.5, 0.0, 0.5152], ["N", 0.6667, 0.3333, 0.5152], ["N", 0.8333, 0.6667, 0.5152], ["N", 0.8333, 0.1667, 0.5152], ["Ga", 0.0, 0.5, 0.4746], ["Ga", 0.1667, 0.8333, 0.4746], ["Ga", 0.0, 0.0, 0.4746], ["Ga", 0.1667, 0.3333, 0.4746], ["Ga", 0.3333, 0.6667, 0.4746], ["Ga", 0.3333, 0.1667, 0.4746], ["Ga", 0.5, 0.5, 0.4746], ["Ga", 0.6667, 0.8333, 0.4746], ["Ga", 0.5, 0.0, 0.4746], ["Ga", 0.6667, 0.3333, 0.4746], ["Ga", 0.8333, 0.6667, 0.4746], ["Ga", 0.8333, 0.1667, 0.4746], ["N", 0.1667, 0.6667, 0.4613], ["N", 0.3333, 1.0, 0.4613], ["N", 0.1667, 0.1667, 0.4613], ["N", 0.3333, 0.5, 0.4613], ["N", 0.5, 0.8333, 0.4613], ["N", 0.5, 0.3333, 0.4613], ["N", 0.6667, 0.6667, 0.4613], ["N", 0.8333, 1.0, 0.4613], ["N", 0.6667, 0.1667, 0.4613], ["N", 0.8333, 0.5, 0.4613], ["N", 0.0, 0.8333, 0.4613], ["N", 1.0, 0.3333, 0.4613], ["Ga", 0.1667, 0.6667, 0.4207], ["Ga", 0.3333, 1.0, 0.4207], ["Ga", 0.1667, 0.1667, 0.4207], ["Ga", 0.3333, 0.5, 0.4207], ["Ga", 0.5, 0.8333, 0.4207], ["Ga", 0.5, 0.3333, 0.4207], ["Ga", 0.6667, 0.6667, 0.4207], ["Ga", 0.8333, 1.0, 0.4207], ["Ga", 0.6667, 0.1667, 0.4207], ["Ga", 0.8333, 0.5, 0.4207], ["Ga", 0.0, 0.8333, 0.4207], ["Ga", 1.0, 0.3333, 0.4207], ["N", 0.0, 0.5, 0.4074], ["N", 0.1667, 0.8333, 0.4074], ["N", 0.0, 0.0, 0.4074], ["N", 0.1667, 0.3333, 0.4074], ["N", 0.3333, 0.6667, 0.4074], ["N", 0.3333, 0.1667, 0.4074], ["N", 0.5, 0.5, 0.4074], ["N", 0.6667, 0.8333, 0.4074], ["N", 0.5, 0.0, 0.4074], ["N", 0.6667, 0.3333, 0.4074], ["N", 0.8333, 0.6667, 0.4074], ["N", 0.8333, 0.1667, 0.4074], ["Ga", 0.0, 0.5, 0.3668], ["Ga", 0.1667, 0.8333, 0.3668], ["Ga", 0.0, 0.0, 0.3668], ["Ga", 0.1667, 0.3333, 0.3668], ["Ga", 0.3333, 0.6667, 0.3668], ["Ga", 0.3333, 0.1667, 0.3668], ["Ga", 0.5, 0.5, 0.3668], ["Ga", 0.6667, 0.8333, 0.3668], ["Ga", 0.5, 0.0, 0.3668], ["Ga", 0.6667, 0.3333, 0.3668], ["Ga", 0.8333, 0.6667, 0.3668], ["Ga", 0.8333, 0.1667, 0.3668], ["N", 0.1667, 0.6667, 0.3535], ["N", 0.3333, 1.0, 0.3535], ["N", 0.1667, 0.1667, 0.3535], ["N", 0.3333, 0.5, 0.3535], ["N", 0.5, 0.8333, 0.3535], ["N", 0.5, 0.3333, 0.3535], ["N", 0.6667, 0.6667, 0.3535], ["N", 0.8333, 1.0, 0.3535], ["N", 0.6667, 0.1667, 0.3535], ["N", 0.8333, 0.5, 0.3535], ["N", 0.0, 0.8333, 0.3535], ["N", 1.0, 0.3333, 0.3535], ["H", 0.3333, 1.0, 0.3323], ["H", 0.1667, 0.1667, 0.3323], ["H", 0.3333, 0.5, 0.3323], ["H", 0.5, 0.8333, 0.3323], ["H", 0.6667, 0.6667, 0.3323], ["H", 0.6667, 0.1667, 0.3323], ["H", 0.8333, 0.5, 0.3323], ["H", 0.0, 0.8333, 0.3323], ["H", 1.0, 0.3333, 0.3323], ["Ga", 0.0081, 0.5044, 0.0016], ["Ga", 0.1684, 0.8339, 0.0001], ["Ga", 0.9998, 0.9995, 0.9994], ["Ga", 0.1704, 0.3347, 0.9988], ["Ga", 0.3357, 0.6687, 0.0028], ["Ga", 0.3391, 0.1641, 0.9992], ["Ga", 0.4989, 0.4965, 0.9992], ["Ga", 0.6693, 0.8332, 0.0016], ["Ga", 0.5049, 0.9992, 0.0036], ["Ga", 0.6682, 0.3315, 0.0011], ["Ga", 0.8342, 0.6695, 0.9994], ["Ga", 0.8398, 0.1711, 0.9976], ["N", 0.1697, 0.67, 0.0151], ["N", 0.3352, 0.9983, 0.0139], ["N", 0.1709, 0.1655, 0.0114], ["N", 0.3343, 0.5001, 0.0133], ["N", 0.5045, 0.8329, 0.0145], ["N", 0.5015, 0.3311, 0.0134], ["N", 0.6643, 0.663, 0.0134], ["N", 0.8355, 0.0036, 0.0131], ["N", 0.674, 0.1683, 0.0141], ["N", 0.8359, 0.5016, 0.0118], ["N", 0.0023, 0.8346, 0.0132], ["N", 0.0056, 0.3354, 0.0131], ["Ga", 0.1669, 0.6675, 0.0548], ["Ga", 0.3328, 0.9997, 0.0542], ["Ga", 0.1673, 0.1663, 0.0531], ["Ga", 0.3333, 0.4993, 0.0538], ["Ga", 0.5009, 0.8331, 0.0549], ["Ga", 0.4999, 0.3329, 0.0538], ["Ga", 0.666, 0.6656, 0.0538], ["Ga", 0.834, 0.0014, 0.0536], ["Ga", 0.669, 0.1675, 0.0542], ["Ga", 0.8337, 0.5006, 0.0535], ["Ga", 0.0004, 0.8336, 0.0536], ["Ga", 0.0007, 0.333, 0.0536], ["N", 0.0, 0.5, 0.0672], ["N", 0.1667, 0.8333, 0.0672], ["N", 0.0, 0.0, 0.0672], ["N", 0.1667, 0.3333, 0.0672], ["N", 0.3333, 0.6667, 0.0672], ["N", 0.3333, 0.1667, 0.0672], ["N", 0.5, 0.5, 0.0672], ["N", 0.6667, 0.8333, 0.0672], ["N", 0.5, 0.0, 0.0672], ["N", 0.6667, 0.3333, 0.0672], ["N", 0.8333, 0.6667, 0.0672], ["N", 0.8333, 0.1667, 0.0672], ["Ga", 0.0, 0.5, 0.1078], ["Ga", 0.1667, 0.8333, 0.1078], ["Ga", 0.0, 0.0, 0.1078], ["Ga", 0.1667, 0.3333, 0.1078], ["Ga", 0.3333, 0.6667, 0.1078], ["Ga", 0.3333, 0.1667, 0.1078], ["Ga", 0.5, 0.5, 0.1078], ["Ga", 0.6667, 0.8333, 0.1078], ["Ga", 0.5, 0.0, 0.1078], ["Ga", 0.6667, 0.3333, 0.1078], ["Ga", 0.8333, 0.6667, 0.1078], ["Ga", 0.8333, 0.1667, 0.1078], ["N", 0.1667, 0.6667, 0.1211], ["N", 0.3333, 1.0, 0.1211], ["N", 0.1667, 0.1667, 0.1211], ["N", 0.3333, 0.5, 0.1211], ["N", 0.5, 0.8333, 0.1211], ["N", 0.5, 0.3333, 0.1211], ["N", 0.6667, 0.6667, 0.1211], ["N", 0.8333, 1.0, 0.1211], ["N", 0.6667, 0.1667, 0.1211], ["N", 0.8333, 0.5, 0.1211], ["N", 0.0, 0.8333, 0.1211], ["N", 1.0, 0.3333, 0.1211], ["Ga", 0.1667, 0.6667, 0.1617], ["Ga", 0.3333, 1.0, 0.1617], ["Ga", 0.1667, 0.1667, 0.1617], ["Ga", 0.3333, 0.5, 0.1617], ["Ga", 0.5, 0.8333, 0.1617], ["Ga", 0.5, 0.3333, 0.1617], ["Ga", 0.6667, 0.6667, 0.1617], ["Ga", 0.8333, 1.0, 0.1617], ["Ga", 0.6667, 0.1667, 0.1617], ["Ga", 0.8333, 0.5, 0.1617], ["Ga", 0.0, 0.8333, 0.1617], ["Ga", 1.0, 0.3333, 0.1617], ["N", 0.0, 0.5, 0.175], ["N", 0.1667, 0.8333, 0.175], ["N", 0.0, 0.0, 0.175], ["N", 0.1667, 0.3333, 0.175], ["N", 0.3333, 0.6667, 0.175], ["N", 0.3333, 0.1667, 0.175], ["N", 0.5, 0.5, 0.175], ["N", 0.6667, 0.8333, 0.175], ["N", 0.5, 0.0, 0.175], ["N", 0.6667, 0.3333, 0.175], ["N", 0.8333, 0.6667, 0.175], ["N", 0.8333, 0.1667, 0.175], ["Ga", 0.0, 0.5, 0.2156], ["Ga", 0.1667, 0.8333, 0.2156], ["Ga", 0.0, 0.0, 0.2156], ["Ga", 0.1667, 0.3333, 0.2156], ["Ga", 0.3333, 0.6667, 0.2156], ["Ga", 0.3333, 0.1667, 0.2156], ["Ga", 0.5, 0.5, 0.2156], ["Ga", 0.6667, 0.8333, 0.2156], ["Ga", 0.5, 0.0, 0.2156], ["Ga", 0.6667, 0.3333, 0.2156], ["Ga", 0.8333, 0.6667, 0.2156], ["Ga", 0.8333, 0.1667, 0.2156], ["N", 0.1667, 0.6667, 0.2289], ["N", 0.3333, 1.0, 0.2289], ["N", 0.1667, 0.1667, 0.2289], ["N", 0.3333, 0.5, 0.2289], ["N", 0.5, 0.8333, 0.2289], ["N", 0.5, 0.3333, 0.2289], ["N", 0.6667, 0.6667, 0.2289], ["N", 0.8333, 1.0, 0.2289], ["N", 0.6667, 0.1667, 0.2289], ["N", 0.8333, 0.5, 0.2289], ["N", 0.0, 0.8333, 0.2289], ["N", 1.0, 0.3333, 0.2289], ["H", 0.3333, 1.0, 0.2501], ["H", 0.1667, 0.1667, 0.2501], ["H", 0.3333, 0.5, 0.2501], ["H", 0.5, 0.8333, 0.2501], ["H", 0.6667, 0.6667, 0.2501], ["H", 0.6667, 0.1667, 0.2501], ["H", 0.8333, 0.5, 0.2501], ["H", 0.0, 0.8333, 0.2501], ["H", 1.0, 0.3333, 0.2501], ["Zn", 0.8681, 0.3709, 0.945], ["Si", 0.9171, 0.9602, 0.6954], ["O", 0.5553, 0.1648, 0.8707], ["Zn", 0.2242, 0.4744, 0.838], ["O", 0.4758, 0.0814, 0.7073], ["O", 0.1714, 0.8263, 0.6204], ["Si", 0.7959, 0.727, 0.7374], ["Zn", 0.8016, 0.7895, 0.638], ["O", 0.7295, 0.7761, 0.8194], ["O", 0.3328, 0.7025, 0.9651], ["O", 0.2229, 0.6134, 0.8095], ["O", 0.5362, 0.1364, 0.7619], ["O", 0.3058, 0.988, 0.6642], ["Zn", 0.2534, 0.0889, 0.9245], ["Si", 0.6034, 0.096, 0.8446], ["O", 0.8199, 0.7002, 0.9626], ["Si", 0.3082, 0.9738, 0.6313], ["Zn", 0.9715, 0.4239, 0.8817], ["O", 0.5294, 0.1373, 0.9187], ["O", 0.2895, 0.593, 0.8743], ["O", 0.3415, 0.3819, 0.7657], ["Si", 0.2345, 0.5448, 0.9059], ["Zn", 0.6832, 0.0675, 0.6839], ["O", 0.6834, 0.865, 0.6217], ["O", 0.0439, 0.5346, 0.9632], ["O", 0.1815, 0.336, 0.7205], ["O", 0.9521, 0.743, 0.738], ["O", 0.839, 0.4176, 0.9096], ["O", 0.6537, 0.2941, 0.9626], ["O", 0.113, 0.0255, 0.7876], ["O", 0.9193, 0.8505, 0.6738], ["O", 0.957, 0.1142, 0.9], ["Zn", 0.5035, 0.8268, 0.6398], ["O", 0.6574, 0.636, 0.6593], ["Si", 0.1667, 0.9198, 0.8742], ["O", 0.2133, 0.0161, 0.8478], ["Si", 0.8088, 0.3119, 0.6337], ["O", 0.3571, 0.6511, 0.6205], ["O", 0.2969, 0.3528, 0.8216], ["O", 0.193, 0.3658, 0.6212], ["Si", 0.404, 0.3789, 0.796], ["O", 0.6674, 0.3289, 0.7228], ["Si", 0.822, 0.8376, 0.951], ["O", 0.8102, 0.6603, 0.8581], ["Zn", 0.4032, 0.1764, 0.6802], ["O", 0.0633, 0.0664, 0.7109], ["O", 0.9947, 0.7123, 0.8166], ["Zn", 0.6735, 0.3117, 0.894], ["Si", 0.4552, 0.1103, 0.7909], ["O", 0.8694, 0.9172, 0.8646], ["O", 0.0412, 0.3479, 0.8527], ["O", 0.5259, 0.0111, 0.9649], ["O", 0.8686, 0.6874, 0.6183], ["O", 0.187, 0.4986, 0.7603], ["Zn", 0.1954, 0.1454, 0.826], ["O", 0.5437, 0.5281, 0.8004], ["O", 0.3054, 0.9665, 0.8947], ["Si", 0.0572, 0.678, 0.7352], ["Si", 0.5211, 0.4884, 0.652], ["Si", 0.1108, 0.5474, 0.7833], ["O", 0.5312, 0.374, 0.6719], ["O", 0.5179, 0.8932, 0.6759], ["Si", 0.7443, 0.7594, 0.8522], ["O", 0.308, 0.2762, 0.9199], ["O", 0.845, 0.9867, 0.7779], ["Zn", 0.5144, 0.8427, 0.9448], ["Zn", 0.8243, 0.4074, 0.6974], ["O", 0.0084, 0.1223, 0.821], ["Si", 0.5933, 0.1643, 0.7303], ["Si", 0.2044, 0.218, 0.7045], ["Zn", 0.9058, 0.3513, 0.826], ["O", 0.4642, 0.4529, 0.9627], ["O", 0.0761, 0.7545, 0.8693], ["O", 0.2231, 0.223, 0.6715], ["Si", 0.9475, 0.6549, 0.8469], ["O", 0.3713, 0.1324, 0.961], ["Zn", 0.85, 0.0454, 0.6388], ["O", 0.5028, 0.4532, 0.6193], ["Si", 0.27, 0.5099, 0.6412], ["Zn", 0.3805, 0.791, 0.7962], ["Zn", 0.4749, 0.7616, 0.8751], ["Zn", 0.1041, 0.5847, 0.6898], ["Si", 0.0019, 0.0824, 0.7883], ["O", 0.6986, 0.5963, 0.7174], ["O", 0.3525, 0.241, 0.7165], ["O", 0.8733, 0.2132, 0.9602], ["O", 0.8503, 0.0434, 0.679], ["Zn", 0.1235, 0.8626, 0.796], ["O", 0.1882, 0.761, 0.7134], ["O", 0.9036, 0.4926, 0.8517], ["O", 0.1655, 0.5359, 0.6591], ["O", 0.5285, 0.7632, 0.7872], ["O", 0.1856, 0.3298, 0.9603], ["Zn", 0.0188, 0.2293, 0.9337], ["O", 0.568, 0.1311, 0.8148], ["O", 0.9622, 0.9806, 0.9616], ["Si", 0.9304, 0.9589, 0.8961], ["O", 0.4911, 0.9414, 0.8582], ["O", 0.4178, 0.2345, 0.7969], ["Zn", 0.1697, 0.1743, 0.6353], ["O", 0.0666, 0.2244, 0.7689], ["O", 0.1686, 0.8126, 0.9618], ["O", 0.8223, 0.8439, 0.9175], ["O", 0.5029, 0.8963, 0.9073], ["O", 0.9606, 0.4241, 0.791], ["O", 0.3014, 0.1102, 0.6185], ["O", 0.9969, 0.03, 0.6202], ["O", 0.7887, 0.2721, 0.6667], ["Zn", 0.9988, 0.6481, 0.6371], ["O", 0.9279, 0.5785, 0.6734], ["Zn", 0.7773, 0.0248, 0.7478], ["Si", 0.4714, 0.0108, 0.8919], ["O", 0.7231, 0.7077, 0.7668], ["O", 0.7059, 0.1086, 0.7258], ["Si", 0.1829, 0.6808, 0.9518], ["O", 0.6051, 0.71, 0.8689], ["O", 0.2072, 0.6684, 0.9191], ["O", 0.4475, 0.9698, 0.6196], ["O", 0.3873, 0.5072, 0.6607], ["O", 0.1154, 0.6851, 0.7672], ["O", 0.3528, 0.5337, 0.9242], ["Si", 0.1923, 0.3587, 0.7539], ["Si", 0.627, 0.6982, 0.7933], ["Si", 0.5222, 0.1462, 0.9521], ["O", 0.9483, 0.457, 0.6212], ["O", 0.0843, 0.9642, 0.8985], ["Zn", 0.9361, 0.1441, 0.8556], ["O", 0.8141, 0.8725, 0.7224], ["O", 0.9821, 0.5183, 0.7237], ["O", 0.6763, 0.8365, 0.9621], ["Si", 0.3343, 0.3971, 0.9415], ["O", 0.6739, 0.3094, 0.6204], ["O", 0.0869, 0.4031, 0.9103], ["Zn", 0.3588, 0.891, 0.6936], ["Zn", 0.8046, 0.6451, 0.6822], ["Zn", 0.5408, 0.4057, 0.7142], ["O", 0.8271, 0.1841, 0.6194], ["O", 0.7676, 0.158, 0.8461], ["O", 0.3351, 0.9445, 0.7934]]}, "structure_after_r2scan": {"lattice_angstrom": [[9.567, 5.524, 0.0], [-9.567, 5.524, 0.0], [0.0, 0.0, 48.177]], "sites_fractional": [["Ga", 0.9895, 0.4906, 0.5829], ["Ga", 0.161, 0.8289, 0.5814], ["Ga", 0.999, 0.0028, 0.5827], ["Ga", 0.169, 0.339, 0.5828], ["Ga", 0.3332, 0.6634, 0.5825], ["Ga", 0.3316, 0.1621, 0.5812], ["Ga", 0.4999, 0.4954, 0.5835], ["Ga", 0.6668, 0.8357, 0.5831], ["Ga", 0.4943, 0.9978, 0.582], ["Ga", 0.6629, 0.331, 0.5833], ["Ga", 0.8339, 0.6669, 0.5818], ["Ga", 0.8298, 0.1658, 0.5809], ["N", 0.1613, 0.6593, 0.5705], ["N", 0.3283, 0.9946, 0.5678], ["N", 0.1674, 0.1707, 0.5697], ["N", 0.3361, 0.5, 0.5688], ["N", 0.498, 0.832, 0.5697], ["N", 0.4978, 0.3284, 0.569], ["N", 0.6645, 0.6667, 0.5702], ["N", 0.8317, 0.0004, 0.5688], ["N", 0.6615, 0.1628, 0.5688], ["N", 0.8291, 0.4976, 0.5686], ["N", 0.0005, 0.8375, 0.5685], ["N", 0.9997, 0.3317, 0.569], ["Ga", 0.1658, 0.6652, 0.5291], ["Ga", 0.3329, 0.9994, 0.528], ["Ga", 0.1667, 0.1674, 0.5289], ["Ga", 0.3342, 0.4998, 0.5287], ["Ga", 0.5002, 0.8334, 0.5289], ["Ga", 0.5003, 0.3329, 0.5288], ["Ga", 0.6662, 0.6666, 0.5293], ["Ga", 0.8332, 0.9998, 0.5285], ["Ga", 0.6656, 0.1663, 0.5286], ["Ga", 0.8326, 0.4994, 0.5286], ["Ga", 0.0002, 0.8342, 0.5285], ["Ga", 0.0005, 0.3335, 0.5286], ["N", 0.0, 0.5, 0.5152], ["N", 0.1667, 0.8333, 0.5152], ["N", 0.0, 0.0, 0.5152], ["N", 0.1667, 0.3333, 0.5152], ["N", 0.3333, 0.6667, 0.5152], ["N", 0.3333, 0.1667, 0.5152], ["N", 0.5, 0.5, 0.5152], ["N", 0.6667, 0.8333, 0.5152], ["N", 0.5, 0.0, 0.5152], ["N", 0.6667, 0.3333, 0.5152], ["N", 0.8333, 0.6667, 0.5152], ["N", 0.8333, 0.1667, 0.5152], ["Ga", 0.0, 0.5, 0.4746], ["Ga", 0.1667, 0.8333, 0.4746], ["Ga", 0.0, 0.0, 0.4746], ["Ga", 0.1667, 0.3333, 0.4746], ["Ga", 0.3333, 0.6667, 0.4746], ["Ga", 0.3333, 0.1667, 0.4746], ["Ga", 0.5, 0.5, 0.4746], ["Ga", 0.6667, 0.8333, 0.4746], ["Ga", 0.5, 0.0, 0.4746], ["Ga", 0.6667, 0.3333, 0.4746], ["Ga", 0.8333, 0.6667, 0.4746], ["Ga", 0.8333, 0.1667, 0.4746], ["N", 0.1667, 0.6667, 0.4613], ["N", 0.3333, 1.0, 0.4613], ["N", 0.1667, 0.1667, 0.4613], ["N", 0.3333, 0.5, 0.4613], ["N", 0.5, 0.8333, 0.4613], ["N", 0.5, 0.3333, 0.4613], ["N", 0.6667, 0.6667, 0.4613], ["N", 0.8333, 1.0, 0.4613], ["N", 0.6667, 0.1667, 0.4613], ["N", 0.8333, 0.5, 0.4613], ["N", 0.0, 0.8333, 0.4613], ["N", 1.0, 0.3333, 0.4613], ["Ga", 0.1667, 0.6667, 0.4207], ["Ga", 0.3333, 1.0, 0.4207], ["Ga", 0.1667, 0.1667, 0.4207], ["Ga", 0.3333, 0.5, 0.4207], ["Ga", 0.5, 0.8333, 0.4207], ["Ga", 0.5, 0.3333, 0.4207], ["Ga", 0.6667, 0.6667, 0.4207], ["Ga", 0.8333, 1.0, 0.4207], ["Ga", 0.6667, 0.1667, 0.4207], ["Ga", 0.8333, 0.5, 0.4207], ["Ga", 0.0, 0.8333, 0.4207], ["Ga", 1.0, 0.3333, 0.4207], ["N", 0.0, 0.5, 0.4074], ["N", 0.1667, 0.8333, 0.4074], ["N", 0.0, 0.0, 0.4074], ["N", 0.1667, 0.3333, 0.4074], ["N", 0.3333, 0.6667, 0.4074], ["N", 0.3333, 0.1667, 0.4074], ["N", 0.5, 0.5, 0.4074], ["N", 0.6667, 0.8333, 0.4074], ["N", 0.5, 0.0, 0.4074], ["N", 0.6667, 0.3333, 0.4074], ["N", 0.8333, 0.6667, 0.4074], ["N", 0.8333, 0.1667, 0.4074], ["Ga", 0.0, 0.5, 0.3668], ["Ga", 0.1667, 0.8333, 0.3668], ["Ga", 0.0, 0.0, 0.3668], ["Ga", 0.1667, 0.3333, 0.3668], ["Ga", 0.3333, 0.6667, 0.3668], ["Ga", 0.3333, 0.1667, 0.3668], ["Ga", 0.5, 0.5, 0.3668], ["Ga", 0.6667, 0.8333, 0.3668], ["Ga", 0.5, 0.0, 0.3668], ["Ga", 0.6667, 0.3333, 0.3668], ["Ga", 0.8333, 0.6667, 0.3668], ["Ga", 0.8333, 0.1667, 0.3668], ["N", 0.1667, 0.6667, 0.3535], ["N", 0.3333, 1.0, 0.3535], ["N", 0.1667, 0.1667, 0.3535], ["N", 0.3333, 0.5, 0.3535], ["N", 0.5, 0.8333, 0.3535], ["N", 0.5, 0.3333, 0.3535], ["N", 0.6667, 0.6667, 0.3535], ["N", 0.8333, 1.0, 0.3535], ["N", 0.6667, 0.1667, 0.3535], ["N", 0.8333, 0.5, 0.3535], ["N", 0.0, 0.8333, 0.3535], ["N", 1.0, 0.3333, 0.3535], ["H", 0.3333, 1.0, 0.3323], ["H", 0.1667, 0.1667, 0.3323], ["H", 0.3333, 0.5, 0.3323], ["H", 0.5, 0.8333, 0.3323], ["H", 0.6667, 0.6667, 0.3323], ["H", 0.6667, 0.1667, 0.3323], ["H", 0.8333, 0.5, 0.3323], ["H", 0.0, 0.8333, 0.3323], ["H", 1.0, 0.3333, 0.3323], ["Ga", 0.0083, 0.506, 0.0013], ["Ga", 0.1681, 0.8353, 0.9998], ["Ga", 0.9988, 0.0003, 0.9991], ["Ga", 0.1708, 0.3366, 0.9984], ["Ga", 0.3353, 0.6705, 0.0024], ["Ga", 0.3384, 0.1657, 0.999], ["Ga", 0.4985, 0.4981, 0.9989], ["Ga", 0.6688, 0.8348, 0.0012], ["Ga", 0.5045, 0.0013, 0.0031], ["Ga", 0.6675, 0.3329, 0.0009], ["Ga", 0.8334, 0.6709, 0.9989], ["Ga", 0.8397, 0.1731, 0.9974], ["N", 0.1697, 0.6716, 0.0151], ["N", 0.3349, 0.9998, 0.0138], ["N", 0.17, 0.1667, 0.0113], ["N", 0.3343, 0.5021, 0.0131], ["N", 0.5042, 0.8349, 0.0143], ["N", 0.5009, 0.3328, 0.0133], ["N", 0.6639, 0.6646, 0.0133], ["N", 0.8349, 0.005, 0.013], ["N", 0.6737, 0.1698, 0.014], ["N", 0.8358, 0.5032, 0.0117], ["N", 0.0018, 0.8355, 0.0131], ["N", 0.0062, 0.3373, 0.013], ["Ga", 0.1669, 0.6676, 0.0547], ["Ga", 0.3327, 0.9997, 0.054], ["Ga", 0.1673, 0.1664, 0.0529], ["Ga", 0.3333, 0.4994, 0.0536], ["Ga", 0.5009, 0.8333, 0.0546], ["Ga", 0.4998, 0.333, 0.0537], ["Ga", 0.6659, 0.6657, 0.0536], ["Ga", 0.8339, 0.0016, 0.0535], ["Ga", 0.669, 0.1676, 0.0541], ["Ga", 0.8336, 0.5008, 0.0533], ["Ga", 0.0004, 0.8337, 0.0535], ["Ga", 0.0007, 0.3331, 0.0534], ["N", 0.0, 0.5, 0.0672], ["N", 0.1667, 0.8333, 0.0672], ["N", 0.0, 0.0, 0.0672], ["N", 0.1667, 0.3333, 0.0672], ["N", 0.3333, 0.6667, 0.0672], ["N", 0.3333, 0.1667, 0.0672], ["N", 0.5, 0.5, 0.0672], ["N", 0.6667, 0.8333, 0.0672], ["N", 0.5, 0.0, 0.0672], ["N", 0.6667, 0.3333, 0.0672], ["N", 0.8333, 0.6667, 0.0672], ["N", 0.8333, 0.1667, 0.0672], ["Ga", 0.0, 0.5, 0.1078], ["Ga", 0.1667, 0.8333, 0.1078], ["Ga", 0.0, 0.0, 0.1078], ["Ga", 0.1667, 0.3333, 0.1078], ["Ga", 0.3333, 0.6667, 0.1078], ["Ga", 0.3333, 0.1667, 0.1078], ["Ga", 0.5, 0.5, 0.1078], ["Ga", 0.6667, 0.8333, 0.1078], ["Ga", 0.5, 0.0, 0.1078], ["Ga", 0.6667, 0.3333, 0.1078], ["Ga", 0.8333, 0.6667, 0.1078], ["Ga", 0.8333, 0.1667, 0.1078], ["N", 0.1667, 0.6667, 0.1211], ["N", 0.3333, 1.0, 0.1211], ["N", 0.1667, 0.1667, 0.1211], ["N", 0.3333, 0.5, 0.1211], ["N", 0.5, 0.8333, 0.1211], ["N", 0.5, 0.3333, 0.1211], ["N", 0.6667, 0.6667, 0.1211], ["N", 0.8333, 1.0, 0.1211], ["N", 0.6667, 0.1667, 0.1211], ["N", 0.8333, 0.5, 0.1211], ["N", 0.0, 0.8333, 0.1211], ["N", 1.0, 0.3333, 0.1211], ["Ga", 0.1667, 0.6667, 0.1617], ["Ga", 0.3333, 1.0, 0.1617], ["Ga", 0.1667, 0.1667, 0.1617], ["Ga", 0.3333, 0.5, 0.1617], ["Ga", 0.5, 0.8333, 0.1617], ["Ga", 0.5, 0.3333, 0.1617], ["Ga", 0.6667, 0.6667, 0.1617], ["Ga", 0.8333, 1.0, 0.1617], ["Ga", 0.6667, 0.1667, 0.1617], ["Ga", 0.8333, 0.5, 0.1617], ["Ga", 0.0, 0.8333, 0.1617], ["Ga", 1.0, 0.3333, 0.1617], ["N", 0.0, 0.5, 0.175], ["N", 0.1667, 0.8333, 0.175], ["N", 0.0, 0.0, 0.175], ["N", 0.1667, 0.3333, 0.175], ["N", 0.3333, 0.6667, 0.175], ["N", 0.3333, 0.1667, 0.175], ["N", 0.5, 0.5, 0.175], ["N", 0.6667, 0.8333, 0.175], ["N", 0.5, 0.0, 0.175], ["N", 0.6667, 0.3333, 0.175], ["N", 0.8333, 0.6667, 0.175], ["N", 0.8333, 0.1667, 0.175], ["Ga", 0.0, 0.5, 0.2156], ["Ga", 0.1667, 0.8333, 0.2156], ["Ga", 0.0, 0.0, 0.2156], ["Ga", 0.1667, 0.3333, 0.2156], ["Ga", 0.3333, 0.6667, 0.2156], ["Ga", 0.3333, 0.1667, 0.2156], ["Ga", 0.5, 0.5, 0.2156], ["Ga", 0.6667, 0.8333, 0.2156], ["Ga", 0.5, 0.0, 0.2156], ["Ga", 0.6667, 0.3333, 0.2156], ["Ga", 0.8333, 0.6667, 0.2156], ["Ga", 0.8333, 0.1667, 0.2156], ["N", 0.1667, 0.6667, 0.2289], ["N", 0.3333, 1.0, 0.2289], ["N", 0.1667, 0.1667, 0.2289], ["N", 0.3333, 0.5, 0.2289], ["N", 0.5, 0.8333, 0.2289], ["N", 0.5, 0.3333, 0.2289], ["N", 0.6667, 0.6667, 0.2289], ["N", 0.8333, 1.0, 0.2289], ["N", 0.6667, 0.1667, 0.2289], ["N", 0.8333, 0.5, 0.2289], ["N", 0.0, 0.8333, 0.2289], ["N", 1.0, 0.3333, 0.2289], ["H", 0.3333, 1.0, 0.2501], ["H", 0.1667, 0.1667, 0.2501], ["H", 0.3333, 0.5, 0.2501], ["H", 0.5, 0.8333, 0.2501], ["H", 0.6667, 0.6667, 0.2501], ["H", 0.6667, 0.1667, 0.2501], ["H", 0.8333, 0.5, 0.2501], ["H", 0.0, 0.8333, 0.2501], ["H", 1.0, 0.3333, 0.2501], ["Zn", 0.8663, 0.3737, 0.9447], ["Si", 0.9139, 0.9605, 0.6959], ["O", 0.5522, 0.1699, 0.8708], ["Zn", 0.221, 0.4772, 0.8379], ["O", 0.4743, 0.0823, 0.7076], ["O", 0.1704, 0.8269, 0.6207], ["Si", 0.7918, 0.7277, 0.7378], ["Zn", 0.7993, 0.7898, 0.6385], ["O", 0.7262, 0.7787, 0.8197], ["O", 0.3317, 0.705, 0.9648], ["O", 0.2199, 0.6161, 0.8096], ["O", 0.5328, 0.1378, 0.7622], ["O", 0.3045, 0.9881, 0.6646], ["Zn", 0.2528, 0.0941, 0.924], ["Si", 0.6008, 0.1011, 0.8448], ["O", 0.8175, 0.701, 0.9623], ["Si", 0.3072, 0.9741, 0.6318], ["Zn", 0.9698, 0.4285, 0.8819], ["O", 0.5281, 0.1421, 0.9185], ["O", 0.2879, 0.5967, 0.8741], ["O", 0.3375, 0.3841, 0.7662], ["Si", 0.2338, 0.5487, 0.9057], ["Zn", 0.6805, 0.0683, 0.6846], ["O", 0.6821, 0.866, 0.6218], ["O", 0.0432, 0.5372, 0.963], ["O", 0.1773, 0.3363, 0.721], ["O", 0.9484, 0.7444, 0.7383], ["O", 0.8359, 0.4215, 0.9096], ["O", 0.6525, 0.2971, 0.9626], ["O", 0.1096, 0.0279, 0.7882], ["O", 0.9165, 0.8509, 0.6742], ["O", 0.9523, 0.1168, 0.9003], ["Zn", 0.5017, 0.8262, 0.6403], ["O", 0.6546, 0.6362, 0.6596], ["Si", 0.1638, 0.9234, 0.8745], ["O", 0.2101, 0.0192, 0.8481], ["Si", 0.8083, 0.3129, 0.634], ["O", 0.3551, 0.6505, 0.6207], ["O", 0.2939, 0.3559, 0.8221], ["O", 0.1909, 0.3659, 0.6216], ["Si", 0.4006, 0.3815, 0.7965], ["O", 0.665, 0.3296, 0.7231], ["Si", 0.8194, 0.8384, 0.9507], ["O", 0.8069, 0.6641, 0.8586], ["Zn", 0.3999, 0.1763, 0.681], ["O", 0.0597, 0.0665, 0.7115], ["O", 0.9914, 0.7156, 0.8172], ["Zn", 0.6705, 0.3181, 0.8937], ["Si", 0.4515, 0.1129, 0.7911], ["O", 0.8663, 0.9209, 0.8646], ["O", 0.039, 0.3526, 0.853], ["O", 0.5241, 0.0142, 0.9646], ["O", 0.8674, 0.6887, 0.6185], ["O", 0.1826, 0.5001, 0.7606], ["Zn", 0.1924, 0.1489, 0.8263], ["O", 0.5405, 0.5305, 0.8008], ["O", 0.303, 0.9705, 0.8949], ["Si", 0.0542, 0.6803, 0.7355], ["Si", 0.5184, 0.4884, 0.6525], ["Si", 0.1073, 0.5499, 0.7836], ["O", 0.5277, 0.3737, 0.6723], ["O", 0.5155, 0.8944, 0.6761], ["Si", 0.7413, 0.7628, 0.8525], ["O", 0.3088, 0.2814, 0.9194], ["O", 0.8411, 0.9882, 0.7787], ["Zn", 0.5127, 0.8461, 0.9443], ["Zn", 0.8221, 0.4074, 0.6979], ["O", 0.0052, 0.1258, 0.8215], ["Si", 0.5911, 0.1653, 0.7308], ["Si", 0.2008, 0.2181, 0.7053], ["Zn", 0.9034, 0.3565, 0.8264], ["O", 0.4646, 0.4573, 0.9623], ["O", 0.0728, 0.7581, 0.8698], ["O", 0.2199, 0.2226, 0.6723], ["Si", 0.9439, 0.6585, 0.8475], ["O", 0.3698, 0.1361, 0.9608], ["Zn", 0.8482, 0.0466, 0.6394], ["O", 0.5009, 0.4536, 0.6196], ["Si", 0.2674, 0.51, 0.6416], ["Zn", 0.3769, 0.7936, 0.7963], ["Zn", 0.4724, 0.7664, 0.875], ["Zn", 0.1015, 0.5861, 0.6901], ["Si", 0.9983, 0.0845, 0.7889], ["O", 0.6947, 0.5968, 0.7178], ["O", 0.3488, 0.241, 0.7172], ["O", 0.8726, 0.2164, 0.9601], ["O", 0.8477, 0.044, 0.6794], ["Zn", 0.1205, 0.8655, 0.7966], ["O", 0.1847, 0.7628, 0.7136], ["O", 0.8994, 0.4962, 0.8523], ["O", 0.1629, 0.5368, 0.6594], ["O", 0.5245, 0.765, 0.7874], ["O", 0.1862, 0.3335, 0.96], ["Zn", 0.0182, 0.2332, 0.9335], ["O", 0.5651, 0.1352, 0.815], ["O", 0.9597, 0.9812, 0.9614], ["Si", 0.927, 0.9622, 0.8961], ["O", 0.4889, 0.9462, 0.8583], ["O", 0.4145, 0.2373, 0.7971], ["Zn", 0.1679, 0.1739, 0.6362], ["O", 0.0626, 0.2261, 0.7695], ["O", 0.1679, 0.8153, 0.9616], ["O", 0.8194, 0.8456, 0.9174], ["O", 0.5021, 0.9016, 0.9072], ["O", 0.9566, 0.4275, 0.7913], ["O", 0.3, 0.1101, 0.6188], ["O", 0.9949, 0.0314, 0.6204], ["O", 0.7881, 0.2727, 0.667], ["Zn", 0.9968, 0.649, 0.6376], ["O", 0.9245, 0.5785, 0.6737], ["Zn", 0.7741, 0.025, 0.7484], ["Si", 0.4693, 0.0155, 0.8918], ["O", 0.7192, 0.709, 0.7671], ["O", 0.7036, 0.1092, 0.7263], ["Si", 0.1818, 0.6835, 0.9515], ["O", 0.602, 0.7139, 0.8692], ["O", 0.2058, 0.6718, 0.9188], ["O", 0.446, 0.9697, 0.6198], ["O", 0.3847, 0.5074, 0.6611], ["O", 0.1129, 0.6879, 0.7675], ["O", 0.3528, 0.5386, 0.9239], ["Si", 0.1881, 0.36, 0.7545], ["Si", 0.6233, 0.7002, 0.7936], ["Si", 0.5207, 0.1499, 0.9519], ["O", 0.9473, 0.4582, 0.6213], ["O", 0.0814, 0.9688, 0.8987], ["Zn", 0.9332, 0.1489, 0.8559], ["O", 0.8098, 0.8728, 0.7227], ["O", 0.9798, 0.5204, 0.724], ["O", 0.6738, 0.8377, 0.9618], ["Si", 0.3348, 0.4019, 0.9411], ["O", 0.6734, 0.3099, 0.6205], ["O", 0.0866, 0.4069, 0.9102], ["Zn", 0.3571, 0.8917, 0.6944], ["Zn", 0.8016, 0.6455, 0.6828], ["Zn", 0.5375, 0.4057, 0.7148], ["O", 0.8265, 0.1853, 0.6196], ["O", 0.7649, 0.1635, 0.8464], ["O", 0.3318, 0.9471, 0.7938]]}, "definitions": "The barrier for holes is the channel's valence edge less the insulator's, and that for electrons is the insulator's conduction edge less the channel's. By our own rule, the glass's valence edge passes over one filled level for every 20 anions, which in oxides usually puts it 0.2 to 0.7 eV under the highest, and with nitrogen can put it further. Its conduction edge passes over up to as many empty levels that are spread over fewer than ten atoms.", "run_times": ["r²SCAN and HSE06 on the channel's crystal (4 atoms): 11 s on 16 vCPUs (Intel Xeon).", "melt, quench and vibrations of the glass with PET-MAD, 6 runs (125 atoms): 3,108 to 3,259 s each on 4 vCPUs (AMD EPYC).", "r²SCAN relaxation of the glass in the DFT code, 6 runs (125 atoms): 172 to 608 s each on 16 vCPUs (AMD EPYC, Intel Xeon).", "levels of the glass in the DFT code, once with HSE06 and twice with dielectric-dependent PBE0, 6 runs (125 atoms): 510 to 662 s each on 16 vCPUs (AMD EPYC, Intel Xeon).", "melt and quench of the insulator on the channel with PET-MAD, 10 runs (307 atoms): 1,429 to 1,799 s each on 16 vCPUs (AMD EPYC).", "r²SCAN relaxation of the stack in the DFT code, 10 runs (397 atoms): 340 to 1,220 s each on 16 vCPUs (Intel Xeon)."]}